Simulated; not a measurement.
{"molecule": "ZnMe", "what": "The cross section and rate for the ionisation of methylzinc by electrons, with its polarisability, in the gas", "formula": "CH3Zn", "ligands": {"Me": "methyl"}, "about": "Each species is calculated as one molecule in vacuum, in its lowest form found. Molecules are chosen to fill series, and some have never been made.", "series": ["The ions of MMe, in the gas", "The ions of ZnX, in the gas"], "method": {"structure": "The lowest form found of the neutral, a doublet, from starts that the learned potential OrbMol-v2 proposed. It was relaxed in ωB97X-D3(BJ), in PySCF.", "cross_section": "The binary-encounter-Bethe (BEB) model of Kim and Rudd (Phys. Rev. A 50, 3954), a formula with no fitted constant, on the binding and kinetic energies of Hartree–Fock orbitals from PySCF 2.15.1. Those are in def2-TZVP. The level with the largest share (99%) of the orbital that ωB97X-D3(BJ)'s ion lacks is moved to ωB97M-V's vertical ionisation energy, as is any that lies above that, and the others keep Hartree–Fock's energies, which are often too deep. The rates depend strongly on those levels, so they're rougher than the peak. It's the total over all the ions that a collision gives, but leaves out excitation followed by autoionisation. Orbitals of like energies are listed together. Atoms beyond Ne have that basis uncontracted, and SBKJC core potentials, after Huo and Kim (Chem. Phys. Lett. 319, 576). Ionisation from those cores is left out.", "on_G₀W₀'s_levels": "The same sum, on ωB97X-D3(BJ)'s orbitals in that basis, with their binding energies from PySCF's G₀W₀ (density-fitted, by analytic continuation), and with no level moved. Each estimates a band of the photoelectron spectrum, without spin–orbit coupling, though beyond about 20 eV a real band often breaks up into satellites. Levels that DFT puts deeper than 40 eV only keep DFT's energies, and are marked so. A level's make-up is Löwdin's, in the free atoms' orbitals. Each spin has levels of its own, which only roughly stand for the ion's multiplets.", "dipole_and_polarisability": "ωB97M-V without its VV10 term, in PySCF, with all electrons in x2c-TZVPPall and diffuse functions. The polarisability is the electronic part alone, from the dipole in small static fields."}, "checks_against_measurements": ["On 13 measured peak cross sections of main-group molecules (etchants, CO2 and halides of Si, Ga, Ge and Sn), BEB on Hartree–Fock's levels is off by a mean of 1.54 Å² (20.6%), and it misses the limits that were set beforehand (20% in values, 50% in their differences, and 85% of those with the right sign). Its mean signed error is -9.8%, and its largest is 3.71 Å². Its differences between related molecules are 38% off, and 10 of the 11 that are clearly not zero have the right sign. On those 13, BEB on G₀W₀'s levels is off by 22.7%, and misses the limits too. On 7 more (alcohols, oxides of nitrogen and C2H2), which are too few to judge, the two are off by 12.5% and 20.6%, or 16.1% and 19.5% with a rough value for SiMe4.", "The rates, and the cross sections away from the peak, aren't checked.", "On 240 measured photoelectron bands up to 20 eV, of 50 small closed-shell molecules with no metal (matched in order), G₀W₀ is off by a mean of 0.24 eV (1.6%) and at most 1.0 eV, which passes the limit of 3% that was set beforehand. On 58 measured first bands of closed shells, many with heavy atoms, G₀W₀ is off by a mean of 0.15 eV (1.3%) and at most 0.5 eV, which passes the limit of 3% that was set beforehand. Radicals' aren't checked.", "On 16 measured polarisabilities (of hydrides, halides, three metallocenes and OsO4), ωB97M-V is off by a mean of 0.31 Å³ (3.6%), which passes the limit of 6% that was set beforehand, as do its trends. It had no case like this one, so this counts as unchecked."], "vertical_ionisation_energy_eV": {"ωB97M-V": 7.3, "PBE0-D3(BJ)": 7.36, "r²SCAN-D4": 7.52, "B2GP-PLYP-D3(BJ)": 7.3, "CCSD(T)": 7.3}, "Hartree–Fock_orbitals_[binding_eV,kinetic_eV,electrons]": [[7.4, 18.1, 1, "moved to the ionisation energy"], [10.0, 24.3, 1], [11.7, 29.6, 1], [14.5, 28.0, 4], [21.2, 295.2, 6], [21.4, 302.2, 4], [24.3, 42.1, 1], [25.0, 42.3, 1], [105.9, 151.1, 6], [158.2, 79.2, 2], [304.6, 436.0, 2]], "BEB_cross_section_Å²": {"8 eV": 0.137, "10 eV": 0.53, "12 eV": 1.03, "15 eV": 1.81, "20 eV": 3.19, "30 eV": 4.97, "50 eV": 6.3, "70 eV": 6.5, "100 eV": 6.26, "200 eV": 5.09, "500 eV": 3.21, "1000 eV": 2.05}, "its_peak": {"eV": 68, "Å²": 6.5}, "BEB_rate_coefficient_for_Maxwellian_electrons_m³_per_s": {"kT = 2 eV": {"value": 6e-16, "with_the_methods'_highest_and_lowest_ionisation_energies": [5.3e-16, 6e-16]}, "kT = 3 eV": {"value": 3.1e-15, "with_the_methods'_highest_and_lowest_ionisation_energies": [2.8e-15, 3.1e-15]}, "kT = 5 eV": {"value": 1.4e-14, "with_the_methods'_highest_and_lowest_ionisation_energies": [1.3e-14, 1.4e-14]}, "kT = 10 eV": {"value": 5.5e-14, "with_the_methods'_highest_and_lowest_ionisation_energies": [5.4e-14, 5.5e-14]}}, "on_G₀W₀'s_levels": {"G₀W₀_levels_[binding_eV,kinetic_eV,electrons,make-up]": [[7.3, 24.0, 1, "54% Zn 4s, 28% C 2p"], [10.2, 27.6, 1, "57% C 2p, 36% Zn 4s"], [11.2, 34.4, 1, "55% C 2p, 37% Zn 4s"], [13.8, 37.9, 4, "56% C 2p, 38% H 1s"], [16.7, 291.3, 6, "96% Zn 3d"], [16.8, 303.5, 4, "100% Zn 3d"], [21.8, 36.4, 2, "53% C 2s, 42% H 1s"], [90.0, 150.5, 6, "100% Zn 3p", "DFT's"], [137.3, 78.8, 2, "100% Zn 3s", "DFT's"], [278.9, 435.6, 2, "99% C 1s", "DFT's"]], "BEB_cross_section_Å²": {"8 eV": 0.12, "10 eV": 0.46, "12 eV": 0.908, "15 eV": 1.71, "20 eV": 3.15, "30 eV": 5.12, "50 eV": 6.61, "70 eV": 6.91, "100 eV": 6.76, "200 eV": 5.64, "500 eV": 3.64, "1000 eV": 2.34}, "its_peak": {"eV": 74, "Å²": 6.92}, "BEB_rate_coefficient_for_Maxwellian_electrons_m³_per_s": {"kT = 2 eV": 5.4e-16, "kT = 3 eV": 2.8e-15, "kT = 5 eV": 1.3e-14, "kT = 10 eV": 5.6e-14}, "agreement": "Its first level, at 7.29 eV, is within 1% of ωB97M-V's vertical ionisation energy. Its peak is 6% above that on Hartree–Fock's levels, and its rate at kT = 3 eV is 8% below theirs."}, "in_ωB97M-V": {"dipole_moment_D": 0.13, "mean_polarisability_Å³": 8.33}, "atoms_in_ωB97X-D3(BJ)_Å": "Zn 0.000 0.000 0.000; C -0.579 1.174 -1.535; H -1.558 1.606 -1.312; H -0.643 0.575 -2.446; H 0.151 1.975 -1.674", "run_times": ["ωB97X-D3(BJ) relaxations of a neutral species, with its vibrations, and its single points in four functionals and with spin–orbit coupling, and its ions at that structure, its Hartree–Fock orbitals and its dipole in small fields, in PySCF (5 atoms): 249 s on 4 vCPUs (AMD EPYC).", "ωB97X-D3(BJ) single points of a neutral and its cation, with the neutral's Hartree–Fock orbitals and G0W0 levels, in PySCF (5 atoms): 17 s on 4 vCPUs (AMD EPYC)."]}